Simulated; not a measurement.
{"formula": "V6MnFe", "space_group": "I4/mmm", "property": "Bader charges", "method": {"name": "r²SCAN, with Bader's analysis of the density", "program": "our DFT code", "known_error": "In our tests on over 100 crystals, our DFT code's and VASP's mean charges of an element differed by 0.01 e in the median, and by about 0.3 e at most, in perchlorates, where our DFT code's match a calculation with all the electrons."}, "notes": ["Sites are numbered by element in the order of the structure's list, and are given only where an element's atoms differ by 0.05 e or more.", "A Bader charge is not an oxidation state: in a salt it's usually smaller, and in an alloy it also counts how the atoms share the space.", "Our own script averages the atoms' charges, and gives any maximum of the density on a bond between two like atoms of a non-metal or metalloid to those atoms.", "Electrons between the atoms, as in an electride, count as an atom's unless the density has a maximum there.", "The remaining notes are on the crystal's structure and ground state.", "r²SCAN puts the magnetic metals Cr, Fe and Co too low in energy beside many of their compounds, so one that has been made can seem unstable, most of all where that element is among its competing phases.", "r²SCAN can give a metal moments that are too large, or that the real one lacks, and can choose the wrong order."], "values": {"mean_charges_e": {"V": 0.26, "Mn": -0.67, "Fe": -0.9}, "charges_of_unlike_sites_e": {"V1": 0.08, "V2": 0.36}, "mean_basin_volumes_Å3": {"V": 12.2, "Mn": 14.5, "Fe": 15.0}}, "structure": {"cell": {"a": 4.153, "c": 11.902}, "sites": [["V", "4e", 0, 0, 0.2489], ["V", "8g", 0, 0.5, 0.1234], ["Mn", "2a", 0, 0, 0], ["Fe", "2b", 0, 0, 0.5]], "relaxed_in": "r²SCAN", "starting_structure": "a calculated one from the Alexandria database"}, "ground_state": {"method": "r²SCAN", "program": "our DFT code", "energy_above_hull_meV_per_atom": 9, "magnetic_order": "antiferromagnetic"}, "run_times": {"this_property": ["Our DFT code, r²SCAN single point with Bader charges (16 atoms, 432 k-points, spin-polarised): 47 s on 16 vCPUs (AMD EPYC)."]}}